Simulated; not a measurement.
{"film": "amorphous In–Zn oxide (In:Zn = 1:2)", "defect": "an oxygen vacancy", "method": "Plane-wave PAW DFT in VASP 6.6.1, with the potentials In_d, Ga_d_GW, Zn, O and H, at 450 eV, in a periodic amorphous cell of about 72 metal atoms, made self-consistent at the one k-point (¼, ¼, ¼). Each run begins with a rough one in PBEsol, which in a charged cell gives a BRMIX warning, as it starts from neutral atoms. Every run is a single point at a structure that r²SCAN relaxed in our DFT code, in a cell that a learned potential had quenched. A defect's structure is a minimum from a search about one site. It needn't be the lowest there, nor its charge the stable one. The cell has one defect for about 100 O, and a uniform background cancels any charge. Its O are matched to the perfect film's by the least movement, which also names any vacant site, and a distance from the defect is from the nearest of that site and its H. r²SCAN and LAK are meta-GGAs, and HSE06 is a screened hybrid. A quadrupole coupling, as NMR sees it, is C_Q = eQV_zz/h, where V_zz is the largest principal value in size of the electric field gradient at the nucleus, with the atoms at rest and no spin. η is that tensor's asymmetry, from 0 to 1, and near 1 the sign of C_Q means little. Q is 2.85783 for ²H, −25.58 for ¹⁷O, 772 for ¹¹⁵In, 107 for ⁷¹Ga and 122 for ⁶⁷Zn, in mb (Pyykkö, Mol. Phys. 116, 1328, 2018), the last good to 8%. The cores are frozen, so their polarisation is left out. The atoms described are any H, any hydroxyl's O, the nearest metal to any H on metal and, where electrons are trapped, the nearby metal or pair of metals whose spheres gain most s electrons in r²SCAN. Beside an H, those must also match the metals that hold the electrons in our DFT code. If that leaves no O or no metal, the most changed one is added, which is that within 4 Å whose 1s level the defect moves most, up or down. In, Ga and Zn count as bonded to O within 2.65, 2.35 and 2.5 Å, and to H within 2.45, 2.2 and 2.25, and H to O within 1.3.", "film's_making": "The film is modelled by 7 cubic, periodic and stoichiometric cells of 156 atoms, with no surface and no hydrogen of their own. A learned potential cooled each from a melt, at 10 K/ps from 1,900 to 700 K, at no pressure. 1 more of this film's cells was dropped for beginning to crystallise. r²SCAN relaxed the cells to zero pressure, though a cube keeps a shear stress of about 1 GPa, and aged them: it put a vacancy (neutral, and +2) or a proton at each O, or a hydride beside each metal atom, relaxed, undid that and relaxed again, and kept any form that was over 0.04 eV lower with no O–O or metal–metal bond. A wider search can still find lower ones. A sputtered or ALD film isn't made so, and its structure may differ.", "known_errors": "Against PySCF's r²SCAN with all electrons in 11 small molecules, the gradients at In, Ga and Zn were on average 10 to 12% too small with the usual potentials, and 2 to 4% with semicore ones, which free the next s and p shells. With either they were about 4% too small at O, and 3% too large at H. In four cells of amorphous InGaZnO₄, semicore potentials raised In's by 10%, Ga's by 9% and Zn's by 4%. No value here is corrected for that. In five defects' cells with the usual potentials, a cutoff of 600 eV or four k-points moved an element's in r²SCAN by under 1% on average. No larger cell was tried, and no second code has repeated a film.", "lab_check": "Against seven measured couplings of Zn, Ga and O in crystalline oxides and hydroxides, r²SCAN's median miss was 20%, which misses our bar of 15%, LAK's 20% and HSE06's 18%. r²SCAN's were 20 to 26% too small at three Ga, 43% at the one Zn, and up to 17% too large at three O. With semicore potentials, which we tried afterwards, its median miss was 18%. We found none at In or H, or in a film.", "series": "Quadrupole couplings: oxygen vacancies in amorphous In–Zn oxide (In:Zn = 1:2)", "cell": {"name": "cell 6, site 146", "atoms_with_no_defect": "In24 Zn48 O84", "side_Å": 12.61, "film's_density_g/cm³": 6.17}, "charge": "0", "metals_about_the_vacant_site_in_the_perfect_film": "In2Zn2", "atoms_within_4_Å_of_the_defect_or_described_below,_by_their_numbers_in_this_cell,_xyz_in_Å": "the vacant site: 0.00 0.00 0.00; In 19: 1.23 1.15 -0.67; Zn 60: -1.11 0.34 -1.40; Zn 31: 0.71 -2.13 1.19; O 128: -2.49 0.95 -0.08; In 4: -2.10 -0.13 1.69; O 143: 1.50 2.27 1.14; O 92: -1.26 -2.02 1.77; O 136: 1.75 -0.91 2.32; O 115: -1.56 -1.46 -2.17; Zn 71: 0.24 -2.17 -2.15; O 103: 0.28 -3.06 -0.42; O 111: -0.89 0.88 3.07; O 75: 3.28 0.68 -0.03; In 14: 1.28 1.00 2.97; O 86: 1.89 1.38 -2.69; Zn 55: 3.39 -0.76 1.20; O 81: -1.44 0.99 -3.24; O 93: -0.41 3.66 -0.29; O 138: 2.20 -1.88 -2.42", "about_this_form": ["In r²SCAN this form's highest filled level lies 0.3 to 0.7 eV under the conduction edge. "], "nuclei": [{"nucleus": "¹⁷O of atom 128", "is": "the most changed O within 4 Å", "neighbours_(and_how_many_O_each_metal_has)": "Zn at 2.00 Å (3 O), Zn at 2.02 Å (4 O), In at 2.11 Å (4 O), In at 2.31 Å (6 O)", "from_the_defect_Å": 2.66, "in_the_perfect_film": "Zn at 1.97 Å (4 O), Zn at 1.99 Å (4 O), In at 2.11 Å (5 O), In at 2.23 Å (6 O)", "moved_from_there_Å": 0.16, "in_the_perfect_film_in_r²SCAN": {"C_Q_MHz": 2.0, "η": 0.79}, "C_Q_MHz": {"r²SCAN": -1.7, "LAK": -1.65, "HSE06": -1.88}, "η": {"r²SCAN": 0.32, "LAK": 0.37, "HSE06": 0.4}}, {"nucleus": "¹¹⁵In of atom 19", "is": "a metal with a share of the trapped electrons", "neighbours": "O at 2.14, 2.15 and 2.20 Å; nearest metal Zn at 2.58 Å", "from_the_defect_Å": 1.81, "in_the_perfect_film": "O at 2.10, 2.10, 2.12, 2.16 and 2.26 Å; nearest metal Zn at 2.99 Å", "moved_from_there_Å": 0.5, "s_electrons_gained_in_r²SCAN": 0.18, "in_the_perfect_film_in_r²SCAN": {"C_Q_MHz": -180, "η": 0.49}, "C_Q_MHz": {"r²SCAN": 410, "LAK": 410, "HSE06": 431}, "η": {"r²SCAN": 0.45, "LAK": 0.5, "HSE06": 0.45}}, {"nucleus": "⁶⁷Zn of atom 60", "is": "a metal with a share of the trapped electrons", "neighbours": "O at 1.98, 2.00 and 2.01 Å; nearest metal In at 2.58 Å", "from_the_defect_Å": 1.82, "in_the_perfect_film": "O at 1.94, 1.95, 1.99 and 2.02 Å; nearest metal Zn at 2.94 Å", "moved_from_there_Å": 0.19, "s_electrons_gained_in_r²SCAN": 0.05, "in_the_perfect_film_in_r²SCAN": {"C_Q_MHz": 21.3, "η": 0.97}, "C_Q_MHz": {"r²SCAN": -11.8, "LAK": -11.9, "HSE06": -12.1}, "η": {"r²SCAN": 0.78, "LAK": 0.88, "HSE06": 0.84}}], "other_atoms_within_4_Å": {"columns": "the atom (and its neighbours), its distance from the defect in Å, C_Q in MHz in the perfect film in r²SCAN, the same here in r²SCAN, LAK and HSE06, and η here in r²SCAN", "rows": ["Zn 31 (5 O, was 4 O) 2.55 -18.7 -25.2 -25.5 -26.2 0.79", "In 4 (4 O, was 5 O) 2.70 -146 -102 -101 -108 0.68", "O 143 (In3Zn) 2.95 -1.92 -1.74 -1.58 -1.80 0.82", "O 92 (InZn3) 2.96 -3.28 -3.54 -3.31 -3.79 0.43", "O 136 (InZn3) 3.04 -2.08 1.93 1.81 2.02 0.74", "O 115 (Zn4) 3.05 -3.83 -3.82 -3.66 -3.91 0.84", "Zn 71 (4 O) 3.06 17.4 -16.0 -16.3 -16.9 0.97", "O 103 (InZn3) 3.11 -3.17 -3.16 -3.04 -3.30 0.88", "O 111 (In3) 3.32 3.50 3.75 3.49 4.01 0.91", "O 75 (InZn3) 3.35 -2.12 -1.99 1.91 -2.10 0.96", "In 14 (6 O) 3.39 160 126 125 132 0.66", "O 86 (InZn2) 3.57 3.56 3.13 2.85 3.23 0.34", "Zn 55 (4 O) 3.68 24.8 24.5 25.0 25.0 0.35", "O 81 (InZn3) 3.69 -2.67 -2.32 -2.18 -2.49 0.59", "O 93 (In3) 3.70 4.61 3.64 3.39 3.92 0.74", "O 138 (InZn3) 3.77 -1.05 -0.99 -1.02 -0.99 0.35"]}, "run_times": ["r²SCAN ground state, with core levels and field gradients, in VASP, 2 runs (155 to 156 atoms): 397 to 521 s each on 16 vCPUs (AMD EPYC).", "LAK ground state, with core levels and field gradients, in VASP (155 atoms): 522 s on 16 vCPUs (Intel Xeon).", "HSE06 ground state, with core levels and field gradients, in VASP (155 atoms): 1,742 s on 16 vCPUs (Intel Xeon)."]}